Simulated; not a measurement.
{"formula": "Ra2NpAmO6", "space_group": "P-1", "property": "altermagnetism and spin splitting", "method": {"name": "r²SCAN+U (U = 1 eV on Np)", "program": "dft", "known_error": "Its classing of a given order agreed with a second analysis for all 137 antiferromagnets in our tests, so it is as sure as the calculated order and structure."}, "notes": ["These values belong to the calculated collinear order, which may well not be the real one, and another order would have others.", "The values leave out spin–orbit coupling.", "The remaining notes are on the crystal's structure and ground state.", "Nearly all the compounds of Am and Ra from which the hull is built are copies of like elements' compounds, so a missing competing phase is likelier than usual.", "A partly filled 5f shell has several states in r²SCAN, and a calculation can end in one that is up to 0.1 eV per atom above the lowest, with another gap and another ranking of the magnetic orders. An order of the 5f electrons can distort a crystal far more here than it really does: in our tests it strained a cubic one by 3.5%. In our tests against measurement, r²SCAN bound trivalent americium too weakly, by about 0.8 eV for each Am atom, and tetravalent by 0.4. So it can make americium divalent where it really isn't.", "The moments on neptunium and americium are the spins alone, without the orbital moment, which opposes the spin and is usually as large or larger. The real moments on neptunium and americium, and their order, may be quite different, or they may vanish.", "An order of f orbitals can distort a crystal far more here than it really does.", "r²SCAN puts the filled 5f levels of americium too high and the empty ones too low, so the real gap may be much wider than r²SCAN's, as it was by 1.5 to 2 eV in our tests of three dioxides.", "The ground state's two gaps alone don't show whether spin–orbit coupling has inverted the bands.", "With spin–orbit coupling a gap in r²SCAN+U is usually too narrow, unless the bands are inverted, so it needn't be nearer the real one than the gap without.", "r²SCAN+U can choose the wrong magnetic order, or give one to a crystal that really has none."], "caution": "The crystal's structure or ground state is in some doubt; see the notes after the results.", "values": {"is_altermagnet": false, "largest_spin_moment_within_a_sphere_μB": 5.21}, "structure": {"cell": {"a": 6.266, "b": 6.269, "c": 6.285, "alpha": 89.89, "beta": 60.3, "gamma": 60.09}, "sites": [["Ra", "2i", 0.4952, 0.7546, 0.2552], ["Np", "1a", 0, 0, 0], ["Am", "1g", 0, 0.5, 0.5], ["O", "2i", 0.0088, 0.7815, 0.7103], ["O", "2i", 0.0462, 0.7081, 0.1815], ["O", "2i", 0.4755, 0.7948, 0.7398]], "relaxed_in": "r²SCAN+U (U = 1 eV on Np)", "starting_structure": "a guess, made by putting other elements into another crystal's structure, with its cell estimated from like compounds, by learned potentials and a fit to DFT's volumes"}, "ground_state": {"method": "r²SCAN+U", "program": "dft", "energy_above_hull_meV_per_atom": 8, "magnetic_order": "antiferromagnetic", "kind_of_order_is_decided_in_this_method": false}, "notes_on_the_results": {"notes": ["In the calculated order, spins are opposed in half of the Am–Np pairs at 4.44 Å and in none at 4.46 Å. The real crystal's pattern can be another.", "It isn't an altermagnet, since a translation takes one spin's atoms to the other's, which makes the two spins' bands the same at every k-point. None of the orders that were searched is one.", "The remaining notes are on the crystal's structure and ground state.", "The crystal's relaxation began in space group Fm-3m with 10 atoms in the primitive cell, and didn't keep that symmetry.", "The magnetic order is undecided, since the lowest states are too close to rank with confidence.", "The gap depends on the order: in r²SCAN+U and on the same k-points, another state, with a net moment of 8.0 μB per formula unit, has a gap that is 0.13 eV narrower."]}}